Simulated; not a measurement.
{"formula": "GeTe", "space_group": "R3m", "property": "a calculation that gave no result", "of": {"calculation": "the study of a defect in HSE06", "settings": {"put": "Re", "on": "Ge", "light": true}}, "method": {"name": "the study of a defect in HSE06, for the crystal as relaxed in r²SCAN+rVV10", "program": "VASP 6.6.1"}, "notes": ["The remaining notes are on the crystal's structure and ground state.", "A real form can lie above another if it is made at high pressure or temperature. DFT can also misrank two forms, as r²SCAN puts rutile above anatase, and hcp Co above bcc.", "Without spin–orbit coupling, a narrow gap in r²SCAN+rVV10 of a compound of Sb, Te, Hg or Tl can be too wide as well as too narrow."], "caution": "The crystal's structure or ground state is in some doubt; see the notes after the results.", "structure": {"cell": {"a": 4.172, "c": 10.81}, "sites": [["Ge", "3a", 0, 0, 0], ["Te", "3a", 0, 0, 0.4677]], "relaxed_in": "r²SCAN+rVV10", "starting_structure": "a calculated one from the Materials Project"}, "ground_state": {"method": "r²SCAN+rVV10", "program": "our DFT code", "energy_above_hull_meV_per_atom": 24, "magnetic_order": "none"}, "notes_on_the_results": {"notes": ["Not enough of the hybrid's runs finished soundly to give an energy.", "The remaining notes are on the crystal's structure and ground state.", "The crystal lies 24 meV per atom above another structure of this formula, one from Alexandria in space group R-3m, whose strongest bonds, judged by their lengths, form layers."]}, "run_times": {"this_calculation": ["Our DFT code, r²SCAN single point, 2 runs (2 atoms): 4 s (9×9×9 k-mesh) and 7 s (196 k-points) on 4 vCPUs (Intel Xeon).", "Our DFT code, r²SCAN single point with band energies, 4 runs (2 atoms): from 4 s (432 k-points, bands at 45 k-points) to 12 s (432 k-points, bands at 249 k-points) on 4 vCPUs, summing to 24 s.", "Our DFT code, HSE06 single point with band energies (2 atoms, 7×7×7 k-mesh, bands at 8 k-points): 24 s on 16 vCPUs (AMD EPYC).", "Our DFT code, r²SCAN DFPT Γ-point phonons, permittivity and Born charges with their ground state (2 atoms, 9×9×9 k-mesh, 18×18×18 k-mesh for the density and further k-points of its own for the field's response): 2.0 min on 4 vCPUs (AMD EPYC).", "pydefect, finite-size charge corrections, 48 runs: 2 to 3 s each on 4 vCPUs, summing to 1.8 min."]}}